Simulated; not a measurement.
{"formula": "CaThBr6", "space_group": "Pmma", "property": "band gap", "method": {"name": "HSE06, without phonons or spin–orbit coupling, but for the values that name the coupling", "program": "dft", "known_error": "In our tests on 150 semiconductors to which it gave 1 to 4 eV, HSE06 missed the measured gap by 0.3 eV on average, and was up to about 1 eV too narrow in ionic ones."}, "notes": ["The change that spin–orbit coupling makes to the gap is from HSE06 made self-consistent with it.", "In our tests on 16 gaps under 4 eV, HSE06 with the coupling was 0.2 eV narrower than measured on average, and it can be 1 eV narrower in an ionic crystal.", "Coordinates of k are in the reciprocal axes of the conventional cell."], "values": {"band_gap_eV": 3.29, "gap_type": "direct", "valence_top_at": "Γ", "conduction_bottom_at": "Γ", "least_direct_gap_eV": 3.29, "band_gap_with_spin_orbit_eV": 3.18, "least_direct_gap_with_spin_orbit_eV": 3.18}, "structure": {"cell": {"a": 9.08, "b": 4.211, "c": 12.13}, "sites": [["Ca", "2e", 0.25, 0, 0.2328], ["Th", "2f", 0.25, 0.5, 0.7564], ["Br", "2e", 0.25, 0, 0.587], ["Br", "2f", 0.25, 0.5, 0.0664], ["Br", "4i", 0.0668, 0, 0.8633], ["Br", "4j", 0.0565, 0.5, 0.3478]], "relaxed_in": "r²SCAN+rVV10", "starting_structure": "a calculated one from the Materials Project"}, "ground_state": {"method": "r²SCAN+rVV10", "program": "dft", "energy_above_hull_meV_per_atom": 42, "band_gap_eV": 2.6, "band_gap_with_spin_orbit_eV": 2.51, "magnetic_order": "none"}, "notes_on_the_results": {"notes": ["The conduction bands are as low at the zone-boundary point k = (0, 0, 0.5), to within 0.01 eV."]}, "run_times": {"this_property": ["HSE06 single point with band energies (16 atoms, 30 k-points, bands at 8 k-points): 28 s on 32 vCPUs (AMD EPYC).", "HSE06 single point with band energies (16 atoms, 8 k-points, bands at 2 k-points): 19 s on 16 vCPUs (AMD EPYC).", "HSE06+SOC single point with band energies (16 atoms, 8 k-points, bands at 2 k-points): 1.9 min on 16 vCPUs (AMD EPYC).", "Together these used 50 vCPU-minutes."]}}